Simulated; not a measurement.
{"material": "amorphous HfAl₂O₅", "defect": "Co in place of Hf", "method": "These results are calculated by density functional theory, in the hybrid HSE06 unless a key names another functional. The film is modelled by 6 periodic cells, with no surface, which were chosen from 8 for a low energy and a wide gap. First the learned potential PET-MAD-S 1.6 quenched them from the melt at about 70 K/ps, with springs to keep hot anions from pairing. r²SCAN then aged each by keeping whichever of over 100 local disturbances lowered it, and r²SCAN+rVV10 relaxed it to zero stress. Plain r²SCAN then relaxed its atoms once more. Each site is a random Hf atom of a cell. The film only relaxes about the defect, and isn't melted or annealed with it, so an impurity that was there during growth may be bonded otherwise. Our plane-wave PAW DFT code relaxed each charge at fixed volume and spin, first in r²SCAN (500 eV) from distorted starts and from the neighbouring charges' structures, and then in HSE06 (450 eV) from the best of those, at the k-point (¼, ¼, ¼), with Γ too for the band edges. Spin–orbit coupling and zero-point motion are left out. Charged cells have Kumagai and Oba's correction, and vertical levels that of Gake et al., both in our own code, with the film's dielectric constants from perturbation theory in r²SCAN, at Γ in one to three of its cells.", "known_error": "In our tests, mostly on vacancies, H and main-group guests in oxides and nitrides, a site's thermodynamic level in HSE06 moved by 0.05 eV in VASP at the same structures (root mean square), by 0.2 in a cell four times as large, and by 0.2 with 60% more starts, which moved a mean of six sites by 0.1. Most hardly moved, and a few by 1 eV or more. Those starts moved HSE06's vertical levels by 0.4 eV, and formation energies in both HSE06 and r²SCAN by 0.2, apart from two sites in Si₃N₄. Where we compared them, HSE06's gaps of such cells lay from about 1.5 eV under measured ones (SiO₂ and AlN) to about 1 over (Nb₂O₅), so whether a level near an edge is in a real film's gap isn't settled.", "check_against_measurements": "In HSE06, eleven vertical levels in amorphous oxides were 0.9 eV from measured absorption, photoemission and detrapping energies (root mean square), which misses our bar of 0.6, though an absorption also has the attraction that these leave out. The error in a change was 1.2 eV, against 2.1 for predicting none. HSE06's thermodynamic levels in two silicate glasses failed against redox potentials in melts: under 80% of pairs were in order, and changes were worse than predicting none. A melt compensates each charge and these cells don't, and the errors follow the defect's charge, by about 1 eV for each unit.", "definitions": "A level is the Fermi level at which two relaxed charges are equal in energy, whatever barrier lies between them. A vertical level keeps the atoms of its first charge, and has no attraction between electron and hole. Each method's edges are its own highest filled and lowest empty levels of the same cell with nothing added. They can be tail states, and they and the film's own traps can lie on the miscoordinated atoms that a fast quench leaves. U is the level at which a charge gains an electron less that at which it loses one. It is given only at sites where every carrier is on or beside the defect, and the spin on the Co changes in both steps with no bond between anions made or broken, so its mean needn't be the difference of the mean levels. A carrier counts as spread if under about half of it lies in a sphere of 15 atoms' volume. So small a cell can't hold a shallow, hydrogen-like state. A state with no unpaired electron is spin-restricted. Each method has its own state of each charge, which is the lowest that it found, except that one with a spread carrier has to be 0.7 eV lower to count, and one with a carrier trapped elsewhere 0.5 eV. Charges that weren't tried can be lower, as the film itself can trap further carriers. A bond is any contact within 0.45 Å of the covalent radii's sum that no third atom bridges at over 80°. Formation energies have the Fermi level at the method's own valence edge, and exchange atoms with fcc Co and hcp Hf. They leave out what the glass itself gained, where undoing the defect shows a gain. If the Co held all the change, its formal valence would be the charge plus 4. An atom's spin or share is that in its Voronoi cell.", "charges_tried": ["+1", "0", "−1", "−2", "−3"], "site": "6 of 6", "place_angstrom": [2.83, 5.14, 5.9], "bonds_of_the_Hf_that_was_there_in_r2scan": "O at 2.05, O at 2.06, O at 2.09, O at 2.10, O at 2.18, O at 2.27, O at 2.36 Å", "the_host_cells_atoms_by_number_of_bonds_in_r2scan": {"Al": {"4": 12, "5": 16}, "Hf": {"5": 1, "6": 6, "7": 6, "8": 1}, "O": {"2": 1, "3": 59, "4": 10}}, "structure_before_relaxing_made_from_the_r2scan_host": {"lattice_angstrom": [[10.791, 0.1, -0.042], [0.098, 10.955, 0.252], [-0.041, 0.252, 10.757]], "positions_angstrom": {"Al1": [6.26, 1.24, 0.0], "Al2": [2.2, 8.17, 2.0], "Al3": [8.25, 2.68, 8.55], "Al4": [1.73, 4.39, 8.65], "Al5": [5.03, 7.85, 1.93], "Al6": [6.22, 3.87, 6.17], "Al7": [8.32, 8.06, 10.44], "Al8": [5.21, 2.36, 2.54], "Al9": [2.79, 6.66, 9.93], "Al10": [5.79, 10.55, 2.61], "Al11": [7.37, 8.32, 4.0], "Al12": [9.44, 3.88, 0.47], "Al13": [7.8, 1.38, 5.52], "Al14": [8.97, 5.98, 2.09], "Al15": [10.79, 7.15, 8.44], "Al16": [3.87, 10.4, 11.01], "Al17": [1.21, 5.73, 1.28], "Al18": [8.58, 11.52, 2.58], "Al19": [5.78, 8.23, 9.68], "Al20": [8.44, 5.61, 4.8], "Al21": [10.71, 4.69, 6.47], "Al22": [3.26, 4.06, 3.18], "Al23": [4.01, 8.1, 4.74], "Al24": [6.09, 8.08, 6.47], "Al25": [4.8, 5.66, 8.22], "Al26": [1.66, 9.48, 9.8], "Al27": [0.92, 7.46, 5.62], "Al28": [5.47, 5.59, 3.84], "Hf29": [10.23, 8.89, 2.64], "Hf30": [9.37, 9.44, 5.95], "Hf31": [7.17, 10.64, 8.34], "Hf32": [10.33, 0.57, 7.71], "Hf33": [10.05, 2.88, 3.55], "Hf34": [2.32, 0.38, 2.7], "Hf35": [3.43, 1.25, 8.37], "Hf36": [5.97, 4.76, 0.58], "Hf37": [10.67, 1.09, 0.13], "Hf38": [4.91, 0.54, 5.57], "Hf39": [1.71, 1.91, 5.59], "Hf40": [2.41, 3.09, 0.57], "Hf41": [7.77, 5.65, 8.47], "O42": [0.86, 5.72, 5.5], "O43": [2.72, 6.77, 0.94], "O44": [7.21, 1.45, 9.35], "O45": [5.57, 7.2, 4.8], "O46": [9.09, 5.53, 6.43], "O47": [10.81, 8.14, 6.98], "O48": [5.6, 0.9, 3.52], "O49": [2.68, 7.49, 5.71], "O50": [5.9, 4.79, 9.34], "O51": [7.29, 10.73, 6.12], "O52": [8.58, 4.13, 9.64], "O53": [1.34, 9.62, 2.91], "O54": [8.56, 1.6, 7.09], "O55": [5.67, 6.25, 2.12], "O56": [6.11, 2.66, 1.03], "O57": [10.48, 11.08, 5.95], "O58": [9.45, 4.78, 3.56], "O59": [13.15, 9.38, 0.61], "O60": [-0.23, 8.3, 4.61], "O61": [5.24, 0.49, 7.6], "O62": [3.12, 10.33, 9.27], "O63": [6.23, 6.52, 7.42], "O64": [3.43, 2.3, 2.33], "O65": [1.74, 5.21, 10.32], "O66": [4.63, 0.95, 10.21], "O67": [6.18, 8.89, 2.85], "O68": [10.48, 3.11, 5.49], "O69": [4.88, 9.38, 5.66], "O70": [2.99, 0.43, 4.6], "O71": [7.94, 4.74, 1.31], "O72": [0.72, 7.22, 2.28], "O73": [6.04, 8.93, 8.05], "O74": [3.65, 8.19, 3.02], "O75": [0.9, 1.64, 3.52], "O76": [6.84, 4.92, 4.86], "O77": [8.54, 1.55, 3.9], "O78": [2.66, 2.94, 9.29], "O79": [6.27, 2.23, 5.59], "O80": [9.27, 2.2, 1.54], "O81": [0.21, 5.32, 8.19], "O82": [8.55, 9.76, 3.69], "O83": [9.18, 7.19, 9.13], "O84": [7.08, 11.22, 1.61], "O85": [5.12, 3.91, 3.25], "O86": [10.29, 5.37, 1.04], "O87": [3.62, 1.88, 6.47], "O88": [7.38, 3.86, 7.48], "O89": [9.89, 10.69, 1.68], "O90": [5.02, 8.71, 0.38], "O91": [1.57, 3.71, 6.96], "O92": [3.66, 5.63, 4.08], "O93": [1.4, 7.78, 9.37], "O94": [8.26, 6.88, 3.54], "O95": [2.59, 3.49, 4.71], "O96": [9.1, 9.95, 7.92], "O97": [0.3, 10.55, 9.79], "O98": [7.71, 8.2, 5.74], "O99": [4.42, 7.06, 9.39], "O100": [9.05, 7.74, 1.29], "O101": [0.27, 3.23, 10.95], "O102": [1.8, 1.01, 0.75], "O103": [1.81, 4.34, 2.19], "O104": [6.94, 6.92, 10.24], "O105": [2.96, 5.63, 8.12], "O106": [7.37, 9.47, 10.03], "O107": [9.83, 1.94, 9.12], "O108": [1.49, 0.99, 7.46], "O109": [4.17, 10.64, 2.01], "O110": [4.07, 4.28, 0.65], "O111": [4.7, 4.6, 6.67], "Co112": [2.83, 5.14, 5.9]}}, "gap_in_hse06_ev": 5.51, "gap_in_r2scan_ev": 4.44, "levels": [{"charges": "+1/0", "above_valence_edge_in_hse06_ev": 0.85, "below_conduction_edge_in_hse06_ev": 4.66, "above_valence_edge_in_r2scan_ev": 0.19, "notes_on_hse06": ["Here a carrier lies mainly on the film's atoms beyond the defect's first neighbours at charge +1, in a trap that the film has anyway or that the defect made."]}, {"charges": "0/−1", "above_valence_edge_in_hse06_ev": 0.94, "below_conduction_edge_in_hse06_ev": 4.57, "above_valence_edge_in_r2scan_ev": 0.78}, {"charges": "−1/−2", "above_valence_edge_in_hse06_ev": 2.39, "below_conduction_edge_in_hse06_ev": 3.12, "above_valence_edge_in_r2scan_ev": 1.92}, {"charges": "−2/−3", "above_valence_edge_in_hse06_ev": 5.69, "below_conduction_edge_in_hse06_ev": -0.18, "above_valence_edge_in_r2scan_ev": 4.49, "notes_on_hse06": ["Here it lies above the conduction edge, so charge −3 is at best metastable."]}], "vertical_levels": [{"from_charge": "0", "to_charge": "−1", "above_valence_edge_in_hse06_ev": 2.37, "below_conduction_edge_in_hse06_ev": 3.14}, {"from_charge": "−1", "to_charge": "−2", "above_valence_edge_in_hse06_ev": 3.74, "below_conduction_edge_in_hse06_ev": 1.77}, {"from_charge": "−2", "to_charge": "−1", "above_valence_edge_in_hse06_ev": 1.16, "below_conduction_edge_in_hse06_ev": 4.35}, {"from_charge": "−3", "to_charge": "−2", "above_valence_edge_in_hse06_ev": 3.79, "below_conduction_edge_in_hse06_ev": 1.72}], "u_by_charge_in_hse06_ev": {"−1": 1.45, "−2": 3.29}, "states_in_hse06": [{"charge": "+1", "unpaired_electrons": 2, "carriers": "some trapped elsewhere in the film", "lowest_of_the_charges_tried_at_fermi_levels": "below 0.85 eV", "formation_energy_in_r2scan_ev": 9.11, "correction_included_in_hse06_ev": -0.11, "bonds_of_the_added_Co": "O at 1.80, O at 1.85, O at 1.86, O at 1.91, O at 1.95 Å", "atoms_with_most_spin": [{"atom": "Co112", "spin": 2.56}, {"atom": "O110", "spin": -0.82, "from_the_added_atom_angstrom": 5.2, "bonds": "Hf at 2.13, Hf at 2.19 Å"}, {"atom": "O95", "spin": 0.17, "from_the_added_atom_angstrom": 1.8, "bonds": "Al at 1.76, Co at 1.80, Hf at 2.06 Å"}, {"atom": "O111", "spin": 0.17, "from_the_added_atom_angstrom": 1.9, "bonds": "Al at 1.80, Co at 1.91, Al at 1.94 Å"}], "other_minima": [{"uncorrected_energy_over_this_in_hse06_ev": 0.01, "unpaired_electrons": 4}, {"uncorrected_energy_over_this_in_hse06_ev": 0.79, "unpaired_electrons": 4, "carriers": "on or beside the defect"}, {"uncorrected_energy_over_this_in_hse06_ev": 0.9, "unpaired_electrons": 4, "carriers": "on or beside the defect"}, {"uncorrected_energy_over_this_in_hse06_ev": 0.9, "unpaired_electrons": 2, "carriers": "on or beside the defect"}, {"uncorrected_energy_over_this_in_hse06_ev": 0.95, "unpaired_electrons": 4, "carriers": "on or beside the defect"}, {"uncorrected_energy_over_this_in_hse06_ev": 1.1, "unpaired_electrons": 2, "carriers": "on or beside the defect"}], "unpaired_electrons_tried_in_either_method": [0, 2, 4], "starts": {"HSE06": 7, "r²SCAN": 20}, "largest_force_ev_per_angstrom": 0.033, "relaxed_positions_of_atoms_that_moved_over_0.15_angstrom": {"Al21": [10.85, 4.74, 6.41], "Al23": [3.99, 8.26, 4.75], "Hf36": [6.08, 4.92, 0.56], "Hf39": [1.71, 1.75, 5.6], "Hf40": [2.28, 3.01, 0.56], "O42": [1.19, 5.72, 5.57], "O49": [2.58, 8.11, 5.65], "O56": [5.94, 2.78, 0.96], "O68": [10.64, 3.15, 5.47], "O69": [5.03, 9.45, 5.61], "O91": [1.79, 3.73, 6.91], "O92": [3.52, 5.56, 4.26], "O105": [3.01, 5.7, 8.31], "Co112": [2.86, 4.75, 5.78]}}, {"charge": "0", "unpaired_electrons": 3, "carriers": "on or beside the defect", "lowest_of_the_charges_tried_at_fermi_levels": "above 0.85 eV and below 0.94 eV", "formation_energy_in_r2scan_ev": 9.3, "bonds_of_the_added_Co": "O at 1.78, O at 1.85, O at 1.88, O at 1.91, O at 1.95 Å", "atoms_with_most_spin": [{"atom": "Co112", "spin": 2.55}, {"atom": "O111", "spin": 0.18, "from_the_added_atom_angstrom": 1.9, "bonds": "Al at 1.80, Co at 1.91, Al at 1.96 Å"}, {"atom": "O95", "spin": 0.17, "from_the_added_atom_angstrom": 1.8, "bonds": "Co at 1.78, Al at 1.85, Hf at 2.07 Å"}, {"atom": "O42", "spin": 0.13, "from_the_added_atom_angstrom": 1.9, "bonds": "Al at 1.77, Al at 1.80, Co at 1.95 Å"}], "other_minima": [{"uncorrected_energy_over_this_in_hse06_ev": -0.2, "unpaired_electrons": 5, "carriers": "some trapped elsewhere in the film"}, {"uncorrected_energy_over_this_in_hse06_ev": 0.06, "unpaired_electrons": 3, "carriers": "some trapped elsewhere in the film"}, {"uncorrected_energy_over_this_in_hse06_ev": 0.2, "unpaired_electrons": 1, "carriers": "some trapped elsewhere in the film"}, {"uncorrected_energy_over_this_in_hse06_ev": 0.22, "unpaired_electrons": 1}, {"uncorrected_energy_over_this_in_hse06_ev": 0.33, "unpaired_electrons": 5}], "unpaired_electrons_tried_in_either_method": [1, 3, 5], "starts": {"HSE06": 6, "r²SCAN": 16}, "largest_force_ev_per_angstrom": 0.029, "relaxed_positions_of_atoms_that_moved_over_0.15_angstrom": {"Al21": [10.88, 4.76, 6.36], "Al22": [3.29, 4.12, 2.97], "Al23": [3.97, 8.28, 4.76], "Hf41": [7.65, 5.64, 8.62], "O42": [1.22, 5.75, 5.53], "O45": [5.39, 7.18, 4.92], "O46": [9.26, 5.49, 6.27], "O49": [2.55, 8.17, 5.64], "O50": [5.76, 4.84, 9.44], "O54": [8.73, 1.8, 7.02], "O68": [10.71, 3.17, 5.4], "O69": [5.03, 9.47, 5.6], "O91": [1.82, 3.75, 6.85], "O92": [3.53, 5.58, 4.15], "O95": [2.69, 3.4, 4.56], "O103": [1.63, 4.26, 2.24], "O105": [2.97, 5.69, 8.31], "O110": [3.94, 4.34, 1.05], "O111": [4.56, 4.64, 6.6], "Co112": [2.89, 4.76, 5.68]}}, {"charge": "−1", "unpaired_electrons": 4, "carriers": "on or beside the defect", "lowest_of_the_charges_tried_at_fermi_levels": "above 0.94 eV and below 2.39 eV", "formation_energy_in_r2scan_ev": 10.08, "correction_included_in_hse06_ev": 0.37, "bonds_of_the_added_Co": "O at 1.88, O at 1.91, O at 1.99, O at 2.02, O at 2.07 Å", "atoms_with_most_spin": [{"atom": "Co112", "spin": 3.2}, {"atom": "O95", "spin": 0.21, "from_the_added_atom_angstrom": 1.9, "bonds": "Al at 1.75, Co at 1.88, Hf at 2.01 Å"}, {"atom": "O111", "spin": 0.16, "from_the_added_atom_angstrom": 1.9, "bonds": "Al at 1.77, Al at 1.89, Co at 1.91 Å"}, {"atom": "O42", "spin": 0.12, "from_the_added_atom_angstrom": 2.0, "bonds": "Al at 1.75, Al at 1.79, Co at 1.99 Å"}], "other_minima": [{"uncorrected_energy_over_this_in_hse06_ev": 0.24, "unpaired_electrons": 2}, {"uncorrected_energy_over_this_in_hse06_ev": 0.52, "unpaired_electrons": 0}], "unpaired_electrons_tried_in_either_method": [0, 2, 4], "starts": {"HSE06": 3, "r²SCAN": 17}, "largest_force_ev_per_angstrom": 0.03, "relaxed_positions_of_atoms_that_moved_over_0.15_angstrom": {"Al21": [10.85, 4.73, 6.41], "O42": [1.16, 5.73, 5.58], "O46": [9.2, 5.51, 6.33], "O49": [2.6, 8.07, 5.64], "O105": [2.99, 5.61, 8.3], "Co112": [2.91, 4.82, 5.88]}}, {"charge": "−2", "unpaired_electrons": 3, "carriers": "on or beside the defect", "lowest_of_the_charges_tried_at_fermi_levels": "above 2.39 eV", "formation_energy_in_r2scan_ev": 12.0, "correction_included_in_hse06_ev": 0.96, "bonds_of_the_added_Co": "O at 2.01, O at 2.01, O at 2.10, O at 2.13, O at 2.24, O at 2.32 Å", "atoms_with_most_spin": [{"atom": "Co112", "spin": 2.73}], "unpaired_electrons_tried_in_either_method": [1, 3], "starts": {"HSE06": 2, "r²SCAN": 13}, "largest_force_ev_per_angstrom": 0.024, "relaxed_positions_of_atoms_that_moved_over_0.15_angstrom": {"Al22": [3.16, 4.4, 3.41], "Al23": [3.96, 7.9, 4.69], "O42": [1.02, 5.73, 5.54], "O45": [5.72, 7.27, 4.7], "O49": [2.56, 8.06, 5.62], "O85": [4.94, 4.01, 3.25], "O91": [1.48, 3.59, 7.06], "O92": [3.72, 5.89, 4.27], "O105": [2.99, 5.57, 8.3], "O110": [4.06, 4.3, 0.49], "Co112": [2.86, 4.88, 6.08]}}, {"charge": "−3", "unpaired_electrons": 2, "carriers": "on or beside the defect", "formation_energy_in_r2scan_ev": 16.49, "correction_included_in_hse06_ev": 1.87, "bonds_of_the_added_Co": "O at 2.07, O at 2.11, O at 2.19, O at 2.27, O at 2.34 Å", "atoms_with_most_spin": [{"atom": "Co112", "spin": 2.06}], "other_minima": [{"uncorrected_energy_over_this_in_hse06_ev": -0.25, "unpaired_electrons": 4, "carriers": "some trapped elsewhere in the film"}], "unpaired_electrons_tried_in_either_method": [0, 2, 4], "starts": {"HSE06": 2, "r²SCAN": 13}, "largest_force_ev_per_angstrom": 0.016, "relaxed_positions_of_atoms_that_moved_over_0.15_angstrom": {"Al8": [5.07, 2.45, 2.58], "Al22": [3.1, 4.43, 3.51], "Al23": [3.98, 7.88, 4.69], "O45": [5.75, 7.26, 4.66], "O49": [2.55, 7.93, 5.63], "O64": [3.39, 2.19, 2.21], "O85": [4.89, 4.0, 3.31], "O91": [1.24, 3.42, 7.16], "O92": [3.72, 5.96, 4.16], "O101": [0.24, 3.19, 11.1], "O105": [3.01, 5.5, 8.35], "O108": [1.53, 0.8, 7.46], "O110": [4.06, 4.31, 0.45], "Co112": [3.12, 5.73, 6.17]}}]}